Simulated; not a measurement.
{"formula": "Sr5PdAg2", "space_group": "Pbam", "property": "relaxed structure and formation energy", "method": {"name": "r²SCAN", "program": "dft", "known_error": "On alloys and other crystals with few anions or none in our tests, it missed measured formation enthalpies by 0.05 eV per atom and volumes by 1.5% on average. Its competing phases and elements may have used any of our builds. Put on one zero, their energies agreed within 0.13 meV per atom in nine of ten, but about one magnetic run in fifty ended in another state."}, "notes": ["A learned potential took the relaxation's first steps, and DFT finished it. No distortion of lower symmetry was looked for, except any that an order of spins or orbitals brings, so the crystal may be unstable against one.", "The hull is built from a list of measured and predicted phases of these elements, in the same method. Most of those were relaxed by a learned potential and then loosely by DFT, which in a few left the potential's cell as it was.", "In our tests the cohesive energies of 22 transition metals missed by 0.4 eV per atom on average, and a compound carries its elements' errors in proportion.", "The states at the Fermi level are averaged over about 0.1 eV.", "A label such as Sr1 counts that element's sites, in the structure's order.", "The formation energy is relative to fcc Sr (ferromagnetic in r²SCAN, unlike the real metal; the moments lower that metal by about 8 meV per Sr atom), fcc Pd (ferromagnetic in r²SCAN, unlike the real metal; the moments lower that metal by about 10 meV per Pd atom) and fcc Ag.", "Our list of phases has no other structure of this formula, so none was compared."], "structure": {"cell": {"a": 8.845, "b": 13.667, "c": 4.68}, "sites": [["Sr", "2a", 0, 0, 0], ["Sr", "4g", 0.1629, 0.3044, 0], ["Sr", "4h", 0.1722, 0.5869, 0.5], ["Pd", "2c", 0, 0.5, 0], ["Ag", "4h", 0.043, 0.8276, 0.5]], "relaxed_in": "r²SCAN", "before_relaxation": {"source": "a calculated one from the Alexandria database", "space_group": "Pbam", "cell": {"a": 8.844, "b": 13.652, "c": 4.746}, "sites": [["Sr", "2a", 0, 0, 0], ["Sr", "4g", 0.1618, 0.3026, 0], ["Sr", "4h", 0.1739, 0.5856, 0.5], ["Pd", "2c", 0, 0.5, 0], ["Ag", "4h", 0.0447, 0.828, 0.5]]}}, "values": {"formation_energy_eV_per_atom": -0.296, "energy_above_hull_meV_per_atom": 28, "cohesive_energy_eV_per_atom": 2.65, "band_gap_eV": 0.0, "states_at_fermi_level_per_eV_per_atom": 0.64, "unenhanced_sommerfeld_coefficient_mJ_per_K2_per_mol_of_atoms": 1.51, "density_g_per_cm3": 4.46, "volume_Å3_per_atom": 35.36, "magnetic_order": "none", "dimensions_of_bonding": 3, "is_polar": false, "nearest_neighbours_Å": {"Sr–Pd": 3.03, "Sr–Ag": 3.34}, "neighbours": {"Sr1": "4 Ag at 3.34 Å and 6 Sr (4 at 3.91 and 2 at 4.00 Å)", "Sr2": "1 Pd at 3.04 Å, 4 Ag (2 at 3.47 and 2 at 3.51 Å) and 5 Sr (1 at 4.00, 2 at 4.05 and 2 at 4.06 Å)", "Sr3": "2 Pd at 3.03 Å (101° apart), 2 Ag at 3.48 Å and 3 Sr (1 at 3.86 and 2 at 3.91 Å)", "Pd": "6 Sr (4 at 3.03 and 2 at 3.04 Å) [octahedron, angles 79 to 101°]", "Ag": "8 Sr at 3.34 to 3.51 Å"}, "lowest_mixture_of_other_formulas": [{"formula": "SrAg", "space_group": "Pnma", "share_of_atoms": 0.5, "formation_energy_eV_per_atom": -0.289, "structure_is_from": "the Materials Project"}, {"formula": "Sr7Pd3", "space_group": "Pnma", "share_of_atoms": 0.25, "formation_energy_eV_per_atom": -0.425, "structure_is_by_analogy": true}, {"formula": "Sr4Pd", "space_group": "I4/mmm", "share_of_atoms": 0.25, "formation_energy_eV_per_atom": -0.294, "structure_is_from": "OQMD"}], "energy_above_that_mixture_meV_per_atom": 28}, "notes_on_the_results": {"notes": ["No lower state came from starting with parallel spins."]}, "run_times": {"relaxation_and_ground_state": ["The learned potential PET-MAD, first guess at the structure, which DFT may not use (16 atoms): 13 s on 4 vCPUs (AMD EPYC).", "r²SCAN single point, 2 runs (16 atoms): 34 s (60 k-points, light settings) and 83 s (16 k-points, spin-polarised) on 4 vCPUs (Intel Xeon).", "r²SCAN single point, 2 runs (16 atoms, 60 k-points, spin-polarised, light settings): 13 to 26 s each on 16 vCPUs.", "r²SCAN relaxation, 3 runs (16 atoms): from 16 s (72 k-points, 5 steps) to 20 s (72 k-points, 3 steps) on 16 vCPUs, summing to 52 s.", "r²SCAN single point with band energies (16 atoms, 72 k-points, bands at 84 k-points): 33 s on 16 vCPUs (Intel Xeon).", "Together these used 42 vCPU-minutes."]}}